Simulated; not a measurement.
{"formula": "Sc2ZrSnB", "space_group": "P4/mmm", "property": "optical response and colour of a metal", "method": {"name": "r²SCAN", "program": "dft", "known_error": "In our tests on 21 metals, its reflectance near 633 nm missed the measured one by 4 percentage points in the median, but by 19 to 28 in copper, TiN and AuAl₂, and in an earlier test by 38 in VN."}, "notes": ["The spectrum is that of independent particles, without local fields or spin–orbit coupling. The free electrons' damping isn't calculated, but taken as 0.1 eV. The transitions between bands are smeared by 0.1 eV, and their lifetimes, which would smooth peaks and dips, are left out.", "A reflectance is a flat surface's at normal incidence, and the colour is that of its mirror reflection in daylight. They and ε are means over polarisations. The film is free-standing and has that mean ε, and the sunlight is AM1.5G. The sphere is far smaller than the wavelength, and a value for a range is a mean over photon energy. The dip is the lowest clear local minimum from 390 to 750 nm, and its place is only rough.", "The lowest plasmon is taken as the first energy at which ε₁ rises through zero with an ε₂ under 2, or under 5 if that zero is sharp. The strongest peak of energy loss can lie far higher. Over 8 eV ε₁ often grazes zero, so the plasmon can be many eV wide, and another zero could have counted. Its energy hasn't been tested against measurement."], "values": {"unscreened_plasma_energy_of_free_electrons_eV": 3.03, "least_unscreened_plasma_energy_over_polarisations_eV": 2.89, "polarisation_of_plasmon_and_onset": "along c", "lowest_plasmon_eV": 15.7, "interband_onset_eV": null, "reflectance_percent": {"450 nm": 53, "550 nm": 50, "633 nm": 50, "650 nm": 50}, "permittivity_at_633_nm": {"ε1": 11, "ε2": 22}, "dip_in_reflectance": {"wavelength_nm": 400, "reflectance_percent": 47}, "interband_ε2": {"0.5 eV": 1.4, "0.75 eV": 1.9, "1 eV": 7.9, "1.25 eV": 14, "1.5 eV": 19, "2 eV": 22, "3 eV": 16, "5 eV": 9.7}, "colour_CIELAB": {"L*": 76, "a*": 2, "b*": -2, "C*": 2}, "sunlight_absorbed_by_an_opaque_piece_percent": 52, "daylight_through_a_10_nm_film_percent": 21, "width_of_hyperbolic_range_eV": 0.0, "absorption_of_a_small_sphere_in_water_um2_per_um3": {"400 to 700 nm": 11, "700 to 1350 nm": 2.9}, "mean_interband_ε2_from_800_to_2500_nm": 8.8}, "structure": {"cell": {"a": 4.621, "c": 4.665}, "sites": [["Sc", "2e", 0, 0.5, 0.5], ["Zr", "1a", 0, 0, 0], ["Sn", "1c", 0.5, 0.5, 0], ["B", "1b", 0, 0, 0.5]], "relaxed_in": "r²SCAN", "starting_structure": "a calculated one from the Alexandria database"}, "ground_state": {"method": "r²SCAN", "program": "dft", "energy_above_hull_meV_per_atom": 76, "magnetic_order": "none"}, "notes_on_the_results": {"notes": ["The free electrons' plasma energy is 3.03 eV (2.9 across c and 3.3 along c). The plasmon is given for light polarised along c, where the crystal conducts best. That polarisation's ε₁ first rises through zero at 0.64 eV, but with an ε₂ of 5.3 that is too damped to count as a plasmon. The lowest zero that is sharp, or has little loss, is the plasmon at 15.70 eV.", "Up to 8 eV, the mean ε₂ of the transitions between bands has local peaks of 22 at 1.9 eV and 19 at 3.4 eV. For light polarised along c, the ε₂ of the transitions between bands is already over 1 at 0.3 eV, the lowest energy that is looked at, so no onset is given. But it falls under 1 higher up. Counting only energies below 5 eV, it stays there longest from 0.33 eV, and that stretch ends at 0.56 eV. A clear window, in which it stays under 1 just above the plasmon, is looked for only where the plasmon lies under 5 eV.", "At 633 nm, depending on the polarisation, it reflects 48% across c and 55% along c, a contrast of 7 points.", "Between 0.5 and 5 eV, a small sphere of it in water absorbs with its most prominent peak at 0.59 eV, where its cross-section for each volume is 9.9 μm² per μm³ and ε is −1.4 + 5.5i for the polarisation that absorbs most. By 5 eV that cross-section has risen further, to 53. The sphere's plasmon needs ε₁ near −3.5 and a small ε₂.", "From 2.66 eV to 3.04 eV, ε₁ is negative for one polarisation and positive for another, and that is the widest of several such stretches. But to count as hyperbolic it has to be larger in size than ε₂ in both, and no such range is 0.05 eV wide. Within that stretch it comes nearest at 2.79 eV, where ε is 3.7 + 20i across c and −3.1 + 17i along c."]}, "run_times": {"this_property": ["r²SCAN single point with independent-particle optics (5 atoms, 588 k-points, 294-point k-mesh for the optics, 72 bands, k·p interpolation between the k-points): 63 s on 4 vCPUs (Intel Xeon)."]}}